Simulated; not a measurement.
{"property": "capture of carriers at a defect's level", "host": "wurtzite GaN", "formula": "GaN", "space_group": "P6_3mc", "defect": "Cd on a site of Ga next to Cd on a site of Ga", "symbol": "Cd_Ga–Cd_Ga", "level": "(0/-1)", "series": ["Capture at the levels of Cd_Ga–Cd_Ga in wurtzite GaN", "Capture at the (0/-1) level of Cd_Ga in wurtzite GaN, alone and with a neighbouring defect"], "method": "Every value is calculated by DFT, and not measured, in our plane-wave PAW DFT code. Each is under its method's name: the screened hybrid HSE06; DD-r²SCAN, which is r²SCAN with a share of 1/ε∞ = 0.184 of unscreened exact exchange; the middle-range hybrid HISS; or plain r²SCAN, whose gap is too narrow. The cell has 156 sites, on r²SCAN's lattice, with one mean-value k-point and smooth cutoffs centred on 480 eV (HSE06 and HISS) and 510 eV (DD-r²SCAN and r²SCAN). Each charge's start came from a search of many sites, shapes and spins in r²SCAN and HSE06, on an earlier build. HSE06 relaxed those starts. To find two states that a downhill path joins, one charge's structure is then given the other charge and relaxed. Each method relaxed both states at those spins, and followed each along the line through the minima, with closed shells kept unpolarised. Lower electronic states were searched for at both minima's structures, and not at the other points. The points take a looser SCF tolerance than the default, which moved a test's energy by under 0.2 meV. Where the carrier leaves its orbital on the defect, the difference of the two curves is extended as a straight line. Levels have Kumagai and Oba's correction (Phys. Rev. B 89, 195205), and count from that method's own band edges. The ions beyond the cell are added, as a second vibration that a point charge displaces, to the relaxation energies, Huang–Rhys factors, light, barriers and cross-sections. Cross-sections follow Alkauskas, Yan and Van de Walle (Phys. Rev. B 90, 075202), on each method's anharmonic curves. All take HSE06's electron–phonon coupling with the bands within 26 meV of the edge, uncorrected for the cell's charge, and a point charge's Sommerfeld factor at HSE06's harmonic mean mass. That analysis is by our own code. There is no spin–orbit coupling, dispersion term, vibrational entropy or narrowing of the gap by vibrations.", "lab_check": {"result": "This kind missed most of the marks that were set before it was compared with measurements. Only its levels passed. The figures are HSE06's, mostly for Si, Ge and GaN, and no gate oxide or silicon nitride was checked.", "levels": "Passed in HSE06 and DD-r²SCAN, and missed in the other two. 55 of 57 were found, and missed by 0.13 eV on average (10% of the gap), and by up to 0.67. DD-r²SCAN's missed by 0.13, HISS's by 0.18 and r²SCAN's by 0.28. Differences within a host missed by 0.14 eV, which is 90% of their mean size, though those over 0.2 eV had the right sign in 93% of pairs. The only three in oxides (Ga₂O₃ and ZnO) were all about 0.4 eV too shallow (34 to 71% of their depth). HSE06's gaps of GaN and AlN are 8% too narrow, and the other hybrids' 5 to 16% too wide. Oxides' gaps may be further off.", "relaxation_energies": "Missed. 20 were too large by 0.17 eV on average (53% of the measured mean), as an offset and not a factor, and the other hybrids' were larger still. In GaN about 0.07 eV of that comes from how the measured ones are defined. Changes within a host were good to 28%, and those over 0.1 eV had the right sign in 96% of pairs. Ten phonon energies were 37% too low, largely as they leave out the ions beyond the cell.", "light": "Missed. All 16 energies were too low, by 0.45 eV on average (17%; DD-r²SCAN's missed by 12% and HISS's by 11%) and by up to 1.3 in ZnO, though changes over 0.2 eV within a host all had the right sign. Ten widths in GaN were within 11% on average, but their order was unreliable.", "cross_sections": "Missed badly. 30 of 44 got a value. The 16 that release under three times their relaxation energy were off by a median factor of 10, and by up to 10⁵. The other 14 were off by a median factor of about 6,000, and by up to 10¹⁰ or more, nearly all too low, as were all 7 at attractive centres.", "barriers": "Missed. The cross-sections' own had a value for only 11, which missed by 0.02 eV on average, or as much as their size. Of the 16 classical barriers on the curves, 8 were under 0.1 eV, and the rest were 0.12 to 2.3 eV. So a high barrier or a small cross-section here doesn't show that the real capture is slow."}, "known_error": "A random sample, of 69 levels of 25 defects, was repeated in HSE06 in a cell about twice as large, at one k-point. In gaps over 2 eV the levels moved by 0.3% of the gap on average, the relaxation energies by 1.5% of their mean and the barriers by 5% of theirs. In narrower gaps those were 1.3%, 7% and 27%, the last mostly in a few cases. Cross-sections typically moved under twofold, but at worst by over 10⁵ (in Ge). By the later, fuller set of those repeats, about one in nine distances between the minima, and one in seven Huang–Rhys factors, moved by 10% or more. Searching 26 crossings in all coordinates changed their barriers by about 20% of their mean, and lowered 5 by over 0.1 eV. In a small cell, VASP's HSE06 repeated 172 sums of the two relaxation energies to 0.3% of their mean in the wider gaps, and to 0.5% in the narrower. In one more it ended in another electronic state, and was 55% higher. A barrier that rests on an extended curve is rough. Searching 61 defects again, with three times the random moves, found a lower state at 7 of their 183 stable charges (4%).", "definitions": "Q is the mass-weighted distance along the straight line from the higher charge's minimum (x = 0) to the lower's (x = 1). A charge's relaxation energy is its energy at the other's structure above its own minimum. Its phonon energy is from the cell's curvature along Q about that minimum, and its Huang–Rhys factor counts the phonons in its relaxation. A barrier on the curves is the least classical energy at which the two states meet, with the carrier at its band's edge. Tunnelling or a crossing off the line can make a real activation energy far lower, and a repulsive centre's field adds to it. Marcus's is (released − λ)²/4λ, for the mean relaxation energy λ, where the two are within twofold. A capture is inverted if it releases more than the final charge's relaxation energy. Light's energies are vertical ones, between the level and that band's edge. They're given where they lie in the gap and both charges keep the carrier on the defect, and don't show that it glows. A width is at half height, for a Gaussian. It takes one vibration along the line for all those in the cell, and so is narrower than they would give wherever soft and stiff ones both take part. A cross-section is for direct capture by many phonons alone, into one final structure, and is the coefficient over √(3kT/m), with the density-of-states mass. It leaves out capture through excited or hydrogen-like states, other vibrations, Auger capture and light, so a real one can be far larger. The carrier is taken to be in its band, though many oxides trap holes by themselves. A host's atom between the sites, with an empty site beside it, has sometimes just swung aside by about 1 Å, with its bonds whole. A small v is a vacancy.", "notes_with_values_in_HSE06_unless_they_name_another_method": ["Some of these results are doubtful; see the notes after them."], "band_gap_eV": {"HSE06": 3.21, "DD-r²SCAN": 3.69, "HISS": 4.06, "r²SCAN": 2.36}, "level_above_valence_band_eV": {"HSE06": 0.38, "DD-r²SCAN": 0.6, "HISS": 0.6, "r²SCAN": 0.25}, "distance_between_the_minima_u½Å": {"HSE06": 1.11, "DD-r²SCAN": 1.34, "HISS": 1.88, "r²SCAN": 0.5}, "longest_move_of_an_atom_Å": {"HSE06": 0.05, "DD-r²SCAN": 0.07, "HISS": 0.11, "r²SCAN": 0.03}, "part_of_each_relaxation_energy_from_ions_beyond_the_cell_eV": 0.14, "states": [{"charge": 0, "net_spin_μB": 2, "structure_in_HSE06": "One Cd lies on a 4-fold site of Ga, with 4 N at 2.11 to 2.22 Å. One Cd lies on a 4-fold site of Ga, with 4 N at 2.15 to 2.21 Å. Those two atoms are 3.16 Å apart.", "relaxation_is_a_rough_one_from_an_extended_curve_in": "HSE06 and DD-r²SCAN", "relaxation_energy_eV": {"HSE06": 0.22, "DD-r²SCAN": 0.27, "HISS": 0.45, "r²SCAN": 0.17}, "phonon_energy_meV": {"HSE06": 28, "DD-r²SCAN": 29, "HISS": 29, "r²SCAN": 29}, "Huang_Rhys_factor": {"HSE06": 4.5, "DD-r²SCAN": 5.9, "HISS": 12.0, "r²SCAN": 2.4}}, {"charge": -1, "net_spin_μB": 1, "structure_in_HSE06": "One Cd lies on a 4-fold site of Ga, with 4 N at 2.15 to 2.19 Å. One Cd lies on a 4-fold site of Ga, with 4 N at 2.15 to 2.19 Å. Those two atoms are 3.18 Å apart.", "relaxation_energy_eV": {"HSE06": 0.33, "DD-r²SCAN": 0.41, "HISS": 0.64, "r²SCAN": 0.17}, "phonon_energy_meV": {"HSE06": 36, "DD-r²SCAN": 36, "HISS": 36, "r²SCAN": 31}, "Huang_Rhys_factor": {"HSE06": 6.7, "DD-r²SCAN": 8.9, "HISS": 15.0, "r²SCAN": 2.5}}], "electron_capture": {"reaction": "Cd_Ga–Cd_Ga(0) + e⁻ → Cd_Ga–Cd_Ga(-1)", "centre": "neutral", "energy_released_eV": {"HSE06": 2.84, "DD-r²SCAN": 3.09, "HISS": 3.46, "r²SCAN": 2.12}, "barrier_rests_on_an_extended_curve_in": "HSE06, DD-r²SCAN, HISS and r²SCAN", "barrier_on_the_curves_eV": {"HSE06": "over 2.5", "DD-r²SCAN": "over 2.5", "HISS": "over 2.5", "r²SCAN": "over 2.5"}, "Marcus's_barrier_eV": {"HSE06": "over 2.5", "DD-r²SCAN": "over 2.5", "HISS": "over 2.5", "r²SCAN": "over 2.5"}, "emitted_light_eV": {"HSE06": 2.51, "DD-r²SCAN": 2.68, "HISS": 2.82, "r²SCAN": 1.94}, "its_width_at_0_K_eV": {"HSE06": 0.34, "DD-r²SCAN": 0.36, "HISS": 0.41, "r²SCAN": 0.28}, "absorbed_light_that_frees_the_carrier_eV": {"HISS": 3.91, "r²SCAN": 2.28}, "doubts_on_the_cross_section": "In HSE06 the capture releases over three times its relaxation energy, where one vibration gives far too little, and other routes usually take over. The coupling along the line is very weak, as it is where symmetry forbids it, so other vibrations, or a band just past the edge, may carry the capture.", "direct_multiphonon_cross_section_at_300_K_cm²": {"HSE06": "under 1e-24", "DD-r²SCAN": "under 1e-24", "HISS": "under 1e-24", "r²SCAN": "under 1e-24"}, "in_HSE06": {"coupling_eV_per_u½Å": 0.0007, "coupling_taken_at": "Cd_Ga–Cd_Ga(0)", "Sommerfeld_factor_at_300_K": 1.0}}, "hole_capture": {"reaction": "Cd_Ga–Cd_Ga(-1) + h⁺ → Cd_Ga–Cd_Ga(0)", "centre": "attractive", "energy_released_eV": {"HSE06": 0.38, "DD-r²SCAN": 0.6, "HISS": 0.6, "r²SCAN": 0.25}, "barrier_rests_on_an_extended_curve_in": "HSE06, DD-r²SCAN, HISS and r²SCAN", "barrier_on_the_curves_eV": {"HSE06": 0.03, "HISS": 0.01, "r²SCAN": 0.01}, "Marcus's_barrier_eV": {"HSE06": 0.01, "DD-r²SCAN": 0.05, "HISS": 0.0, "r²SCAN": 0.01}, "emitted_light_eV": {"HISS": 0.15, "r²SCAN": 0.08}, "absorbed_light_that_frees_the_carrier_eV": {"HSE06": 0.7, "DD-r²SCAN": 1.01, "HISS": 1.24, "r²SCAN": 0.42}, "doubts_on_the_cross_section": "A value over 3.2e-14 cm² passes what s-wave scattering allows at 300 K, so it only shows that the capture is very fast.", "direct_multiphonon_cross_section_at_300_K_cm²": {"HSE06": 6.6e-13, "DD-r²SCAN": 1.7e-13, "HISS": 2.1e-12, "r²SCAN": 3.1e-13}, "its_range_among_the_hybrids_in_decades": 1.1, "in_HSE06": {"coupling_eV_per_u½Å": 0.12, "coupling_taken_at": "Cd_Ga–Cd_Ga(0)", "Sommerfeld_factor_at_300_K": 12.0, "coefficient_at_300_K_cm³_per_s": 6.6e-06, "cross_section_cm²": {"150 K": 1.2e-12, "450 K": 4.8e-13}, "its_activation_energy_near_300_K_eV": -0.02}}, "agreement_between_methods": {"the_level_lies": {"in the gap's lower half": "HSE06, DD-r²SCAN, HISS and r²SCAN"}, "the_lower_barrier_on_the_curves_is": {"the hole's": "HSE06, DD-r²SCAN, HISS and r²SCAN"}, "the_electron's_capture_is": {"inverted": "HSE06, DD-r²SCAN, HISS and r²SCAN"}, "the_hole's_capture_is": {"inverted": "HSE06, DD-r²SCAN, HISS and r²SCAN"}, "range_of_λ_among_the_hybrids_as_percent_of_its_mean": 69}, "atoms_in_HSE06": {"orbital_that_takes_the_carrier": "By Löwdin's projections at x = 0.5 and one k-point, which can make like atoms differ, it has 24% on N7 (mostly p) and 17% on N6 (mostly p), and 12% on the half of the atoms that is furthest from the defect.", "bonds_and_near_distances_that_change_most_Å_from_0_to_-1": ["N7–Cd1 2.218 → 2.169", "Ga2–N7 1.945 → 1.897", "N6–Ga1 1.943 → 1.898", "N2–Cd1 2.147 → 2.191", "N1–Cd1 2.111 → 2.146", "Ga4–N7 1.931 → 1.898"], "columns": "atom | place at x = 0, in Å from the defect's middle | move to x = 1, in Å | moments at x = 0 and 1, in μB | Bader charges likewise", "nearest_atoms": ["Cd1 | 0.78 -0.46 -1.30 | 0.04 0.00 -0.02 | 0.11 0.05 | 1.04 1.02", "Cd2 | -0.78 0.46 1.30 | 0.00 0.00 -0.02 | 0.06 0.05 | 1.02 1.02", "N1 | -0.93 0.56 -2.00 | -0.01 -0.01 0.01 | 0.04 0.00 | -1.62 -1.65", "N2 | 1.09 -0.62 0.82 | 0.00 0.00 0.03 | 0.51 0.54 | -1.32 -1.31", "N3 | -0.72 2.49 0.58 | 0.00 0.00 0.00 | 0.01 0.00 | -1.65 -1.65", "N4 | -2.51 -0.60 0.58 | -0.01 -0.01 0.00 | 0.01 0.00 | -1.65 -1.65", "N5 | -0.70 0.41 3.46 | 0.00 0.00 -0.01 | 0.10 0.10 | -1.60 -1.61", "N6 | 0.89 -2.52 -1.99 | -0.03 -0.01 0.01 | 0.27 0.04 | -1.50 -1.64", "N7 | 2.65 0.51 -2.00 | -0.01 0.01 0.02 | 0.39 0.04 | -1.44 -1.64", "Ga1 | -0.75 -3.27 -1.28 | 0.01 -0.01 -0.01 | 0.01 0.00 | 1.69 1.69", "Ga2 | 2.46 2.31 -1.27 | 0.03 -0.02 -0.02 | 0.01 0.00 | 1.68 1.69", "Ga3 | 2.48 0.43 -3.93 | 0.00 0.01 0.05 | 0.01 0.00 | 1.69 1.69", "Ga4 | 4.11 -0.52 -1.27 | -0.02 0.04 -0.02 | 0.01 0.00 | 1.69 1.69"]}, "curves_in_HSE06": {"columns": "x | Q in u½Å | the cell's energy in eV above its own minimum, of Cd_Ga–Cd_Ga(0) | of Cd_Ga–Cd_Ga(-1). Brackets mark a point that the curve leaves out, as one charge's electrons are changing their state there or before it, and a dash one that wasn't obtained.", "points": ["-4.35 | -4.85 | 2.595 | –", "-3.19 | -3.55 | 1.395 | –", "-2.10 | -2.34 | 0.604 | (1.551)", "-1.14 | -1.27 | 0.174 | 0.812", "0.00 | 0.00 | 0.000 | 0.185", "0.25 | 0.28 | 0.007 | 0.105", "0.50 | 0.56 | 0.025 | 0.047", "0.75 | 0.83 | 0.047 | 0.012", "1.00 | 1.11 | (0.070) | 0.000", "1.86 | 2.07 | (0.253) | 0.145", "2.75 | 3.06 | (0.720) | 0.609", "3.63 | 4.04 | (1.513) | 1.409", "4.53 | 5.04 | (2.701) | 2.610"]}, "host_crystal": {"primitive_cell_Å": ["3.1839 0.0000 0.0000", "-1.5920 2.7574 0.0000", "0.0000 0.0000 5.1846"], "supercell_matrix": [[3, -1, 1], [-2, -3, 2], [1, -2, -2]], "nearest_image_Å": 12.6, "means_over_directions_in_r²SCAN": {"optical_permittivity": 5.43, "static_permittivity": 9.95, "mean_longitudinal_optical_phonon_meV": 91}, "masses_of_one_band_and_valley_in_HSE06": {"electron": {"density_of_states": 0.2, "harmonic_mean": 0.2}, "hole": {"density_of_states": 1.4, "harmonic_mean": 0.51}}}, "notes_on_the_results": {"notes_with_values_in_HSE06_unless_they_name_another_method": ["In HISS the carrier changes its orbital on the defect between the minima. The curves keep to one orbital, so barriers beyond that change are less sure."]}, "run_times": ["HSE06 relaxation and search for lower electronic states in our DFT code, 3 runs (156 atoms): 26 to 40 s each on one H100.", "HSE06 in our DFT code: both charges' relaxations, the points of both curves, and the searches for lower electronic states (156 atoms): 230 s on one H100.", "HSE06 relaxation of the perfect supercell, and band edges in the primitive cell, in our DFT code (156 atoms): 19 s on one H200.", "HSE06 electron–phonon couplings with the band edges in our DFT code (156 atoms): 162 s on one H100.", "DD-r²SCAN in our DFT code: both charges' relaxations, the points of both curves, and the searches for lower electronic states (156 atoms): 279 s on one H100.", "DD-r²SCAN relaxation of the perfect supercell, and band edges in the primitive cell, in our DFT code (156 atoms): 17 s on one H200.", "HISS in our DFT code: both charges' relaxations, the points of both curves, and the searches for lower electronic states (156 atoms): 343 s on one H100.", "HISS relaxation of the perfect supercell, and band edges in the primitive cell, in our DFT code (156 atoms): 28 s on one H200.", "r²SCAN in our DFT code: both charges' relaxations, the points of both curves, and the searches for lower electronic states (156 atoms): 974 s on 32 vCPUs (AMD EPYC 9755).", "r²SCAN relaxation of the perfect supercell, and band edges in the primitive cell, in our DFT code (156 atoms): 12 s on one H200."]}